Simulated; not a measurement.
{"formula": "InPuF6", "space_group": "Fm-3m", "property": "magnetic ground state among collinear orders", "method": {"name": "r²SCAN", "program": "dft", "known_error": "On compounds of Ce, Yb and the actinides in our tests, it told rightly whether a magnet has a net moment or is an antiferromagnet in 29 of 41, and gave moments to 30 of 43 that have no magnetic order."}, "notes": ["The moments are spins alone, and a site's is that within a sphere whose radius is about 0.4 of its atom's shortest bond.", "A partly filled 5f shell has several states in r²SCAN, and a calculation can end in one that is up to 0.1 eV per atom above the lowest, with another gap and another ranking of the magnetic orders.", "The moments on plutonium are the spins alone, without the orbital moment, which opposes the spin and is usually as large or larger. The real moments on plutonium, and their order, may be quite different, or they may vanish. With five 5f electrons plutonium's real moment is about 1 μB at most, and with six it is zero, so a larger spin here doesn't mean a larger real moment.", "r²SCAN puts the filled 5f levels of plutonium too high and the empty ones too low, so the real gap may be much wider than r²SCAN's, as it was by 1.5 to 2 eV in our tests of three dioxides."], "caution": "Some of these results are doubtful; see the notes after them.", "values": {"magnetic_order": "ferromagnetic", "kind_of_order_is_decided_in_this_method": false, "net_moment_μB_per_formula_unit": 5.0, "magnetisation_T": 0.35, "site_moments_μB": {"Pu": 4.39}, "list_of_orders_from_another_structure_or_filling": [{"order": "spins opposed in all of the Pu–Pu pairs at 6.16 Å and half at 6.18 Å", "energy_meV_per_magnetic_atom": -461}, {"order": "spins opposed in half of the Pu–Pu pairs at 6.16 Å and half at 6.18 Å", "energy_meV_per_magnetic_atom": -436}, {"order": "parallel spins", "energy_meV_per_magnetic_atom": 0}, {"order": "spins opposed in none of the Pu–Pu pairs at 6.16 Å and all at 6.18 Å", "energy_meV_per_magnetic_atom": 5.2}]}, "structure": {"cell": {"a": 8.732}, "sites": [["In", "4a", 0, 0, 0], ["Pu", "4b", 0.5, 0.5, 0.5], ["F", "24e", 0.2377, 0, 0]], "relaxed_in": "r²SCAN", "starting_structure": "a calculated one from the Alexandria database"}, "ground_state": {"method": "r²SCAN", "program": "dft", "energy_above_hull_meV_per_atom": 97}, "notes_on_the_results": {"notes": ["Opposed spins lay about as low or lower in the rougher runs, and that order may not have been relaxed in the structure by which parallel spins then gained, so the kind of order isn't decided.", "By their coarse meshes of k-points, the list's energies can be several meV off.", "The runs in the list of orders had another structure, spin state or filling of the orbitals than the ground state, so their energies don't measure the coupling of its spins.", "This is the lowest state found from 12 collinear starts. The list's distances and energies, per Pu, are from rougher runs with fewer k-points, on one structure close to the final one. With the two compared states relaxed and with the full k-points, the best other state (spins opposed in 3/4 of the pairs at 6.16 Å and half at 6.18 Å) lies 15.3 meV per Pu higher. In the list, the states at 0 and +5.2 are metals.", "Parallel spins gain 571 meV per Pu on leaving the crystal's symmetry, under which the electrons share a degenerate level's orbitals equally. That comes from filling some of those orbitals rather than others, together with the distortion, and mostly from the filling if the atoms hardly move.", "Spin–orbit coupling, which the search of orders leaves out, splits an f shell's levels by itself, so the real crystal may gain nothing by distorting.", "A distortion to a lower symmetry strains the crystal by up to 0.4% and shifts atoms by up to 0.02 Å, which is averaged out in the structure that is given. Before that averaging, Pu has 6 F (4 at 2.28 and 2 at 2.32 Å).", "Its bands and formation energy have no values with spin–orbit coupling, since the further runs for that didn't find the crystal's gap again, even without the coupling.", "The sizes of their spin moments in μB with the coupling, and in brackets without it, are: Pu 4.24 (4.39), net 4.86 (5.00) per formula unit."]}}